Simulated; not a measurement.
{"formula": "NpSb3S6", "space_group": "P2_1/m", "property": "Mössbauer parameters", "of": {"nucleus": "237Np"}, "method": {"name": "r²SCAN+rVV10", "program": "dft", "known_error": "In our tests its isomer shifts missed 6 measured ones by 6 mm/s on average, of a range of 92."}, "notes": ["The parameters are for atoms at rest. They are calculated with harder PAW data than usual. Velocities are for the γ ray of 59.54 keV. The coupling is eQVzz, for the ground level's tabulated quadrupole moment Q of +3886 mb (Stone, IAEA, INDC(NDS)-0833, 2021).", "The isomer shift is against NpAl₂, from the density at the nucleus by a straight line that is fitted to the measured shifts of 6 sites. So few sites, of which only one is in a metal, make the known error itself unsure. The one of Np(VI) was missed by 16 mm/s when it was left out of the fit. We haven't compared this nucleus's calculated couplings with measured ones.", "Spin–orbit coupling is left out, which can move the gradients at and beside Np and Sb. In our tests it moved some heavy elements' by next to nothing, and Bi's in Bi₂Se₃ by over half.", "The gradients are those of the magnetic state, whose order, uneven filling of the orbitals or slight distortion can give a site a gradient or an asymmetry that the structure's symmetry forbids.", "The remaining notes are on the crystal's structure and ground state.", "A partly filled 5f shell has several states in r²SCAN, and a calculation can end in one that is up to 0.1 eV per atom above the lowest, with another gap and another ranking of the magnetic orders.", "The ground state's moments on neptunium are the spins alone, without the orbital moments that spin–orbit coupling brings. The real moments on neptunium, and their order, may be quite different, or they may vanish.", "r²SCAN puts the filled 5f levels of neptunium too high and the empty ones too low, so the real gap may be much wider than r²SCAN's.", "The ground state's band edges weren't searched for again with spin–orbit coupling, so its gap with that may be too wide. The ground state's two gaps alone don't show whether spin–orbit coupling has inverted the bands.", "With spin–orbit coupling a gap in r²SCAN+rVV10 is usually too narrow, unless the bands are inverted, so it needn't be nearer the real one than the gap without.", "r²SCAN+rVV10 can choose the wrong magnetic order, or give one to a crystal that really has none."], "caution": "The crystal's structure or ground state is in some doubt; see the notes after the results.", "values": {"sites": {"Np": {"isomer_shift_mm_per_s": 24, "quadrupole_coupling_mm_per_s": null}}}, "structure": {"cell": {"a": 11.242, "b": 3.85, "c": 11.606, "beta": 98.85}, "sites": [["Np", "2e", 0.1831, 0.25, 0.0245], ["Sb", "2e", 0.3383, 0.25, 0.4112], ["Sb", "2e", 0.5766, 0.25, 0.1645], ["Sb", "2e", 0.9775, 0.25, 0.6994], ["S", "2e", 0.1197, 0.25, 0.4442], ["S", "2e", 0.2751, 0.25, 0.7927], ["S", "2e", 0.6242, 0.25, 0.4463], ["S", "2e", 0.6209, 0.25, 0.9638], ["S", "2e", 0.7913, 0.25, 0.7858], ["S", "2e", 0.9558, 0.25, 0.1167]], "relaxed_in": "r²SCAN+rVV10", "starting_structure": "a calculated one from the Alexandria database"}, "ground_state": {"method": "r²SCAN+rVV10", "program": "dft", "energy_above_hull_meV_per_atom": 14, "magnetic_order": "antiferromagnetic", "kind_of_order_is_decided_in_this_method": false}, "notes_on_the_results": {"notes": ["At Np the calculation gives a quadrupole coupling eQVzz of +18.45 mm/s, from Vzz = +9.43 at 43° to its shortest bond (to S) and η = 0.36, with Vzz in 10²¹ V/m².", "No quadrupole coupling is given as a value, since the f shell may be partly filled, and this calculation can't be relied on for which of its orbitals are filled.", "No hyperfine field is given, since at Np it usually comes mostly from the 5f electrons' orbital moment, which needs spin–orbit coupling.", "The remaining notes are on the crystal's structure and ground state.", "The magnetic order is undecided, since the lowest states are too close to rank with confidence.", "The gap depends on the order: in r²SCAN+rVV10 and on the same k-points, another state, with a net moment of 4.0 μB per formula unit, has a gap that is 0.12 eV narrower."]}, "run_times": {"this_property": ["r²SCAN+rVV10 single point with electric field gradients (40 atoms, 48 k-points, spin-polarised, 800 eV cutoff): 5.4 min on 32 vCPUs (AMD EPYC)."]}}